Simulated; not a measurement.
{"series": "Adsorption of the hydrides of C, N, O and F on bare bixbyite In₂O₃(111), beyond DFT", "what_changes": "the element", "about": "These values are gathered from the members' own records, and the series may have further members that aren't given here. A pair of members is compared in the methods that have both. The methods disagree on it if two put it in opposite orders, each by more than any stated margin, and it's otherwise too close to tell if one is within that margin. Signs are counted likewise. A percentage is null where the mean size is within the margin. Agreement between methods doesn't show that they're right.", "quantities": [{"quantity": "adsorption energy, in eV", "methods_and_checks": ["Plane-wave PAW DFT, with one adsorbate in a periodic slab's cell. A learned potential proposed the poses, r²SCAN+rVV10 relaxed the best, and the other functionals took its lowest structure, which they relaxed again on metals and left as it was elsewhere, so another form may be lower in them. Each value is for the lowest structure found in which the adsorbate stays whole, counted from the clean slab and the free adsorbate, and is negative for binding. A member that reacted in every start, or in effect in its lowest structure, is missing. Reactions weren't searched for and no barrier was calculated, so a member with no remark on a lower product may be only metastable too. Members can also differ in their cell, as each one's coverage shows, and unlike surfaces in their slab's thickness and in how fully they're ended. The methods beyond DFT are single points on r²SCAN+rVV10's structures. The RPA takes the whole slab and PBEsol's orbitals, and rSE adds renormalised single excitations. A CCSD(T)-corrected value is RPA+rSE's on the slab, or failing that r²SCAN+rVV10's, plus CCSD(T)'s difference from it on a capped cluster."], "members": [{"member": "NH3", "note": "0.6 per nm²; N bonded to the surface's In at 2.33 Å; in RPA+rSE its class passed our check against measurements", "RPA+rSE": -1.01, "RPA": -0.96, "r²SCAN+rVV10": -1.1, "rev-vdW-DF2": -0.95, "RPBE-D3": -0.85, "HSE06-D3": -1.05, "ωB97M-V": -1.07}, {"member": "H2O", "note": "0.6 per nm²; O bonded to the surface's In at 2.35 Å, hydrogen-bonded; in RPA+rSE its class passed our check against measurements", "RPA+rSE": -0.88, "RPA": -0.8, "r²SCAN+rVV10": -1.0, "rev-vdW-DF2": -0.83, "RPBE-D3": -0.68, "HSE06-D3": -0.92, "ωB97M-V": -0.95}, {"member": "HF", "note": "0.6 per nm²; no bond to the surface; the search also met a lower product of a reaction, at -2.17 eV in r²SCAN+rVV10; in r²SCAN+rVV10 its class is unchecked against measurements; in RPA+rSE its class is unchecked against measurements", "RPA+rSE": -0.26, "RPA": -0.2, "r²SCAN+rVV10": -0.31, "rev-vdW-DF2": -0.22, "RPBE-D3": -0.18, "HSE06-D3": -0.23, "ωB97M-V": -0.28}], "agreement": {"margin": 0.05, "all methods": {"on_each_member's_sign": {"agree": 3, "disagree": 0}, "on_each_pair's_order": {"agree": 3, "disagree": 0}}, "RPA against RPA+rSE": {"on_each_member's_sign": {"agree": 3, "disagree": 0}, "on_each_pair's_order": {"agree": 3, "disagree": 0}, "mean_difference": 0.0633, "mean_absolute_difference_as_percent_of_the_mean_size": 8.8, "mean_absolute_difference_in_changes_between_members_as_percent_of_their_mean_size": 4.0}, "r²SCAN+rVV10 against RPA+rSE": {"on_each_member's_sign": {"agree": 3, "disagree": 0}, "on_each_pair's_order": {"agree": 3, "disagree": 0}, "mean_difference": -0.0867, "mean_absolute_difference_as_percent_of_the_mean_size": 12.1, "mean_absolute_difference_in_changes_between_members_as_percent_of_their_mean_size": 9.3}, "rev-vdW-DF2 against RPA+rSE": {"on_each_member's_sign": {"agree": 3, "disagree": 0}, "on_each_pair's_order": {"agree": 3, "disagree": 0}, "mean_difference": 0.05, "mean_absolute_difference_as_percent_of_the_mean_size": 7.0, "mean_absolute_difference_in_changes_between_members_as_percent_of_their_mean_size": 2.7}, "RPBE-D3 against RPA+rSE": {"on_each_member's_sign": {"agree": 3, "disagree": 0}, "on_each_pair's_order": {"agree": 3, "disagree": 0}, "mean_difference": 0.147, "mean_absolute_difference_as_percent_of_the_mean_size": 20.5, "mean_absolute_difference_in_changes_between_members_as_percent_of_their_mean_size": 16.0}, "HSE06-D3 against RPA+rSE": {"on_each_member's_sign": {"agree": 3, "disagree": 0}, "on_each_pair's_order": {"agree": 3, "disagree": 0}, "mean_difference": -0.0167, "mean_absolute_difference_as_percent_of_the_mean_size": 5.1, "mean_absolute_difference_in_changes_between_members_as_percent_of_their_mean_size": 9.3}, "ωB97M-V against RPA+rSE": {"on_each_member's_sign": {"agree": 3, "disagree": 0}, "on_each_pair's_order": {"agree": 3, "disagree": 0}, "mean_difference": -0.05, "mean_absolute_difference_as_percent_of_the_mean_size": 7.0, "mean_absolute_difference_in_changes_between_members_as_percent_of_their_mean_size": 6.7}}}]}